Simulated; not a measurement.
{"formula": "InSb", "space_group": "F-43m", "property": "the band gap in LAK, TASK, mTASK or HLE17, semilocal stand-ins for a hybrid", "method": {"name": "a meta-GGA made for gaps, starting from the crystal as relaxed in r²SCAN+rVV10", "program": "VASP 6.6.1", "settings": {"functional": "LAK"}, "run_in": "LAK", "in_general": "Each meta-GGA is self-consistent on the ground state's structure and magnetic order, without spin–orbit coupling. In our tests against measured gaps, mean errors for s–p semiconductors and wide-gap insulators were: TASK +0.1 and −0.5 eV, mTASK +0.4 and +0.5, LAK −0.2 and −2.4, HLE17 −0.3 and −1.7, and r²SCAN −0.6 and −2.5. All were low for oxides with empty d shells, and TASK averaged −0.7 in oxides and fluorides. VASP gives the levels, and our own scripts find the band edges. Any check in GPAW calls Libxc through a wrapper of our own for LAK and HLE17, and makes some of its PAW files afresh."}, "structure": {"cell": {"a": 6.522}, "sites": [["In", "4a", 0, 0, 0], ["Sb", "4c", 0.25, 0.25, 0.25]], "relaxed_in": "r²SCAN+rVV10", "starting_structure": "a measured one from the Crystallography Open Database"}, "values": {"band_gap_in_LAK_in_eV": 0.35, "excess_of_the_least_direct_gap_over_the_band_gap_in_LAK_in_eV": 0}, "notes_on_the_results": {"notes": ["Band gap in LAK, by VASP, on the structure that r²SCAN+rVV10 gave: 0.35 eV, direct, at Γ.", "Band gap in r²SCAN+rVV10 itself, by our DFT code in the ground state: 0.11 eV, direct, at Γ."]}, "run_times": {"this_calculation": ["VASP, LAK ground state and band-edge search (2 atoms, 7×7×7 k-mesh): 3.2 min on 16 vCPUs (AMD EPYC)."]}}